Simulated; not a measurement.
{"material": "amorphous SiO₂/largely crystalline HfO₂ with an oxide layer of 50% Dy and 50% Ta", "family": "dipole layers between amorphous silica and largely crystalline hafnia", "design": {"dopant": "Ta", "codopant": "Dy", "share": 50}, "added_cations_1e14_per_cm2": {"Dy": 3.63, "Ta": 3.63}, "method": "Learned potentials made this structure. NEP89 quenched the two films, and PET-MAD relaxed them, and then, with every mass set to 25 u, melted the middle of the stack at 5000 K, held it at 3200 K for 4.5 ps, cooled it to 1400 K in 9 ps and then to 100 K, and relaxed it. r²SCAN in our DFT code at 500 eV (PAW, Γ point, dipole correction) then relaxed it for up to 12 steps, towards 0.12 eV/Å. Atoms tagged 0 stayed where the potentials put them, and those tagged 2 moved as one body. The undoped stacks' and crystalline oxides' values were calculated beforehand in our DFT code, with the same PAW files. A threshold shift is the vacuum step of a blank, which is the same stack with a layer of HfO₂, less this stack's. The learned potential is poor for open 4f shells, so it melted Y in place of Dy, and only the DFT relaxation tells the two apart. There Dy is trivalent, with its 4f electrons held in the core, so their levels are left out of the gap.", "check_against_measurements": "This method missed its check: for six elements, differences between mean shifts were 0.32 V off, where 0.25 was allowed and predicting no change gives 0.44. That supports a large change's direction, and not its size. The other quantities are unchecked. Measured with Dy alone, in other stacks: about −0.25 V from a 1 nm cap, of which an unknown share reached the interface (Van Elshocht et al., Journal of Vacuum Science and Technology B 27, 209, 2009).", "limits": "There is no silicon channel, gate metal or fixed charge, and the layer was put at the interface by hand. The potentials have no explicit long-range electrostatics. PET-MAD's energies favour large dipoles more than r²SCAN's do, so it probably exaggerates differences between layers. The slab's free faces can set its gap. The melt's height is fixed by an assumed volume for each oxide, which the added thickness mostly repeats.", "note": "This is one small glass. Its step scatters from glass to glass by 0.6 to 1.2 V, depending on the layer, so only the mean of many is a prediction. A state's shares are as our DFT code divides it among the atoms, and another division would give other shares.", "caution": "Some of these results are doubtful; see the notes after them.", "zero_of_the_shifts": "The blank only adds HfO₂ to HfO₂, which should shift nothing, yet its vacuum step lies 0.26 ± 0.05 V from that of the stack with no layer, for an unknown cause. So the zero of these shifts is unsure by about that much, and those from the blank were mostly more negative than the measured ones. This layer's mean shift is negative from the blank and positive from the stack with no layer, so the calculation doesn't show which way it moves a threshold.", "threshold_shift_of_all_cells_V": {"mean": -0.116, "standard_error": 0.074, "cells": 128, "mean_from_the_stack_with_no_layer": 0.149}, "r2SCAN": {"vacuum_step_hafnia_less_silica_eV": -2.502, "slab_gap_eV": 3.214, "highest_filled_state_shares": {"O": 0.93, "Si": 0.01, "Hf": 0.0, "Ta": 0.01, "Dy": 0.05}, "lowest_empty_state_shares": {"O": 0.45, "Si": 0.01, "Hf": 0.25, "Ta": 0.27, "Dy": 0.01}, "threshold_shift_V": 0.894, "largest_force_left_eV_per_angstrom": 0.099, "dopants": {"Dy": {"effective_coordination_number": 5.33, "oxygen_bond_angstrom": 2.248, "share_of_its_oxygens_on_Si": 0.59, "share_of_its_oxygens_on_Hf": 0.41}, "Ta": {"effective_coordination_number": 4.96, "oxygen_bond_angstrom": 1.936, "share_of_its_oxygens_on_Si": 0.18, "share_of_its_oxygens_on_Hf": 0.65}}, "Si_O_Si_bridges": 42, "oxygens_on_one_Si": 12, "O_O_bonds": 0}, "structure_from_the_learned_potentials": {"cell_angstrom": [10.5, 10.5, 29.0], "elements": "O O O Si O Si O Si O O O Si Si O Si O Si O O Si O O O Si Si O O O Si Si O Si O Si O Si O Si O Si O O Si O Si O O O O Si O O O O O O O O O O Si O Si O Si O O O O O Si O Hf Hf O Hf O O O O O O Hf O Hf Hf O Hf O Hf O O O O O Hf Hf Hf O O Hf O Hf O O O O Hf Hf O O O Hf O O O Hf O O Hf O O O Hf O O O O O O Hf O Hf O O O Hf O O Hf O O Hf O O Ta Ta Ta O Dy O O O Dy Ta Dy O O O O O O Dy O O O O O", "tags": "111010011010001111101001000000111001010101100100101101010011110010001110222112122122121111221112111212121121212122121122212221212111212212121221111111111111111111111111", "positions_angstrom": [[2.355, 5.536, 9.506], [3.891, 1.868, 12.177], [4.476, 0.549, 9.62], [3.048, 6.274, 8.251], [5.669, 5.516, 9.511], [3.704, 4.766, 5.786], [3.866, 1.414, 7.297], [3.388, 10.204, 10.445], [4.844, 7.188, 12.503], [5.513, 8.206, 5.172], [7.138, 5.478, 11.798], [8.765, 9.824, 6.104], [5.03, 0.634, 8.113], [2.208, 0.648, 5.348], [0.156, 7.444, 10.941], [2.296, 0.156, 11.593], [5.621, 6.995, 8.831], [4.344, 9.283, 11.385], [8.416, 1.444, 9.63], [8.962, 6.721, 6.295], [10.414, 5.954, 10.329], [8.94, 5.704, 7.575], [10.147, 10.12, 5.26], [0.938, 4.796, 9.851], [7.987, 1.631, 8.091], [7.657, 6.452, 5.325], [0.04, 3.918, 8.732], [5.44, 9.821, 7.222], [5.764, 9.775, 5.615], [8.961, 4.293, 8.372], [2.469, 9.444, 9.399], [2.565, 1.203, 12.855], [0.325, 0.539, 9.617], [3.611, 1.467, 5.696], [2.461, 5.691, 5.183], [5.221, 4.441, 14.679], [8.666, 0.412, 7.294], [9.607, 0.994, 10.621], [1.766, 6.825, 7.43], [0.914, 9.67, 8.981], [6.324, 6.992, 7.369], [7.987, 4.328, 9.639], [5.234, 2.73, 12.339], [6.371, 1.542, 8.164], [6.106, 6.777, 5.763], [9.882, 2.297, 11.524], [8.414, 3.063, 7.442], [5.112, 5.533, 5.36], [0.066, 8.443, 9.626], [1.471, 6.856, 5.821], [6.152, 7.984, 10.01], [9.431, 7.536, 12.04], [4.819, 0.511, 5.02], [10.115, 9.504, 14.707], [8.879, 8.308, 6.7], [5.927, 3.253, 10.979], [3.632, 4.993, 7.407], [3.628, 3.132, 5.374], [1.356, 3.86, 11.088], [10.211, 4.334, 13.198], [5.629, 8.229, 11.539], [3.841, 5.174, 15.282], [1.202, 9.896, 5.766], [1.726, 8.403, 5.286], [6.669, 4.664, 10.519], [1.096, 9.805, 7.37], [4.09, 7.516, 8.45], [7.354, 10.024, 5.287], [9.232, 10.335, 11.669], [2.065, 5.636, 17.98], [0.436, 3.253, 12.287], [10.402, 6.494, 5.554], [4.191, 9.442, 23.546], [9.448, 9.437, 23.558], [5.338, 0.689, 23.98], [3.105, 9.365, 19.775], [4.968, 2.468, 18.409], [0.412, 2.437, 22.162], [4.431, 8.935, 14.561], [5.664, 5.941, 22.161], [5.334, 4.192, 23.976], [4.348, 4.187, 20.193], [4.187, 5.938, 23.546], [8.194, 2.437, 21.976], [5.778, 0.521, 18.364], [1.529, 0.689, 22.444], [7.082, 4.107, 20.378], [8.717, 9.093, 13.121], [1.945, 2.421, 18.4], [8.441, 6.081, 19.917], [0.415, 9.439, 22.163], [8.189, 5.941, 21.975], [4.355, 0.587, 19.947], [9.645, 4.454, 19.754], [6.471, 5.43, 14.701], [1.524, 7.688, 22.44], [5.844, 4.253, 18.777], [3.391, 2.384, 19.874], [7.057, 7.743, 20.354], [2.898, 0.694, 23.919], [0.64, 0.69, 18.715], [0.091, 7.683, 23.974], [3.08, 5.976, 19.904], [5.334, 7.689, 23.977], [7.616, 3.304, 18.077], [7.082, 0.932, 19.994], [8.152, 0.689, 23.937], [5.796, 7.672, 18.577], [4.189, 2.438, 23.548], [4.499, 5.776, 18.305], [2.937, 5.935, 21.957], [1.828, 0.644, 20.345], [1.525, 4.187, 22.441], [2.943, 9.45, 21.959], [4.369, 7.654, 19.99], [5.669, 9.442, 22.167], [8.472, 2.458, 19.892], [7.071, 6.001, 18.428], [2.894, 4.19, 23.915], [9.446, 2.435, 23.558], [0.409, 5.936, 22.158], [9.682, 9.845, 17.821], [8.149, 7.69, 23.932], [6.779, 4.19, 22.458], [0.091, 4.186, 23.976], [2.018, 9.884, 18.079], [2.942, 2.437, 21.958], [2.419, 7.717, 15.929], [2.895, 7.691, 23.909], [7.971, 2.937, 15.059], [8.52, 9.353, 19.744], [9.534, 7.666, 19.625], [9.443, 5.935, 23.557], [7.065, 9.294, 18.305], [8.148, 4.188, 23.932], [8.198, 9.447, 21.976], [0.732, 4.107, 18.521], [0.095, 0.686, 23.979], [1.899, 7.665, 20.288], [6.784, 0.69, 22.461], [5.245, 0.614, 16.287], [5.668, 2.439, 22.168], [6.779, 7.69, 22.458], [1.788, 4.282, 20.293], [2.649, 0.223, 14.127], [3.414, 6.368, 16.626], [9.2, 10.374, 16.035], [6.509, 1.524, 15.157], [1.448, 2.302, 13.146], [3.359, 9.861, 16.086], [6.147, 1.74, 13.304], [4.807, 4.028, 13.192], [10.065, 4.381, 16.805], [8.559, 5.67, 13.315], [8.91, 2.93, 16.664], [2.965, 8.521, 13.031], [8.206, 7.555, 14.397], [10.162, 1.467, 16.056], [9.933, 2.36, 18.417], [7.674, 1.117, 16.889], [5.076, 7.343, 16.594], [6.783, 8.852, 12.471], [6.046, 7.594, 14.449], [7.696, 10.404, 14.702], [1.499, 7.652, 11.781], [9.619, 0.581, 20.119], [5.445, 3.118, 15.591], [4.526, 9.381, 18.161]]}, "structure_after_r2SCAN": {"cell_angstrom": [10.5, 10.5, 29.0], "elements": "O O O Si O Si O Si O O O Si Si O Si O Si O O Si O O O Si Si O O O Si Si O Si O Si O Si O Si O Si O O Si O Si O O O O Si O O O O O O O O O O Si O Si O Si O O O O O Si O Hf Hf O Hf O O O O O O Hf O Hf Hf O Hf O Hf O O O O O Hf Hf Hf O O Hf O Hf O O O O Hf Hf O O O Hf O O O Hf O O Hf O O O Hf O O O O O O Hf O Hf O O O Hf O O Hf O O Hf O O Ta Ta Ta O Dy O O O Dy Ta Dy O O O O O O Dy O O O O O", "tags": "111010011010001111101001000000111001010101100100101101010011110010001110222112122122121111221112111212121121212122121122212221212111212212121221111111111111111111111111", "positions_angstrom": [[2.38, 5.536, 9.508], [4.032, 1.91, 12.312], [4.516, 0.589, 9.639], [3.048, 6.274, 8.251], [5.693, 5.565, 9.523], [3.704, 4.766, 5.786], [3.866, 1.414, 7.297], [3.442, 10.236, 10.468], [4.957, 7.26, 12.523], [5.513, 8.206, 5.172], [7.217, 5.536, 11.782], [8.765, 9.824, 6.104], [5.03, 0.634, 8.113], [2.208, 0.648, 5.348], [0.315, 7.487, 10.933], [2.4, 0.22, 11.649], [5.626, 7.027, 8.819], [4.407, 9.312, 11.386], [8.454, 1.485, 9.627], [8.962, 6.721, 6.295], [10.51, 5.98, 10.376], [8.94, 5.704, 7.575], [10.147, 10.12, 5.26], [0.968, 4.788, 9.832], [7.987, 1.631, 8.091], [7.657, 6.452, 5.325], [0.04, 3.918, 8.732], [5.44, 9.821, 7.222], [5.764, 9.775, 5.615], [8.961, 4.293, 8.372], [2.519, 9.504, 9.411], [2.668, 1.259, 12.908], [0.408, 0.618, 9.578], [3.611, 1.467, 5.696], [2.461, 5.691, 5.183], [5.481, 4.597, 14.607], [8.666, 0.412, 7.294], [9.69, 1.075, 10.571], [1.766, 6.825, 7.43], [0.972, 9.72, 8.975], [6.324, 6.992, 7.369], [8.022, 4.35, 9.655], [5.338, 2.832, 12.331], [6.371, 1.542, 8.164], [6.106, 6.777, 5.763], [9.943, 2.345, 11.529], [8.414, 3.063, 7.442], [5.112, 5.533, 5.36], [0.152, 8.482, 9.634], [1.471, 6.856, 5.821], [6.181, 8.033, 9.972], [9.601, 7.61, 12.043], [4.819, 0.511, 5.02], [10.388, 9.62, 14.58], [8.879, 8.308, 6.7], [5.935, 3.334, 10.932], [3.632, 4.993, 7.407], [3.628, 3.132, 5.374], [1.435, 3.84, 11.044], [10.339, 4.405, 13.166], [5.709, 8.294, 11.508], [4.148, 5.357, 15.272], [1.202, 9.896, 5.766], [1.726, 8.403, 5.286], [6.708, 4.731, 10.507], [1.096, 9.805, 7.37], [4.09, 7.516, 8.45], [7.354, 10.024, 5.287], [9.363, 10.386, 11.592], [2.467, 6.007, 17.864], [0.526, 3.288, 12.269], [10.402, 6.494, 5.554], [4.768, 9.761, 23.382], [10.024, 9.756, 23.394], [5.914, 1.008, 23.816], [3.642, 9.675, 19.636], [5.496, 2.772, 18.287], [0.988, 2.756, 21.998], [4.838, 9.318, 14.296], [6.24, 6.26, 21.997], [5.91, 4.511, 23.812], [4.893, 4.513, 20.046], [4.764, 6.258, 23.382], [8.77, 2.756, 21.811], [6.293, 0.824, 18.234], [2.105, 1.008, 22.28], [7.622, 4.432, 20.21], [8.879, 9.202, 13.06], [2.464, 2.709, 18.22], [8.952, 6.397, 19.739], [0.991, 9.758, 21.999], [8.765, 6.26, 21.811], [4.887, 0.913, 19.828], [10.168, 4.761, 19.566], [6.722, 5.585, 14.605], [2.1, 8.007, 22.276], [6.358, 4.567, 18.61], [3.917, 2.704, 19.703], [7.584, 8.053, 20.186], [3.474, 1.013, 23.755], [1.169, 0.966, 18.555], [0.667, 8.002, 23.81], [3.6, 6.266, 19.74], [5.91, 8.008, 23.813], [8.14, 3.607, 17.921], [7.64, 1.218, 19.848], [8.728, 1.008, 23.773], [6.285, 7.974, 18.401], [4.765, 2.758, 23.384], [4.965, 6.048, 18.101], [3.513, 6.254, 21.793], [2.372, 0.965, 20.181], [2.101, 4.506, 22.277], [3.519, 9.769, 21.794], [4.904, 7.919, 19.833], [6.245, 9.761, 22.003], [9.004, 2.764, 19.712], [7.567, 6.316, 18.254], [3.47, 4.509, 23.75], [10.022, 2.754, 23.394], [0.985, 6.255, 21.994], [10.174, 10.15, 17.694], [8.725, 8.009, 23.768], [7.356, 4.509, 22.293], [0.667, 4.505, 23.812], [2.517, 10.107, 17.962], [3.518, 2.756, 21.794], [2.82, 7.922, 15.516], [3.471, 8.01, 23.745], [8.326, 3.22, 14.941], [9.049, 9.667, 19.564], [10.055, 7.971, 19.467], [10.019, 6.254, 23.393], [7.58, 9.578, 18.127], [8.724, 4.507, 23.767], [8.774, 9.766, 21.812], [1.224, 4.378, 18.336], [0.671, 1.005, 23.814], [2.448, 7.973, 20.149], [7.36, 1.009, 22.297], [5.695, 0.857, 16.214], [6.244, 2.758, 22.004], [7.355, 8.009, 22.294], [2.332, 4.555, 20.114], [2.745, 0.31, 14.203], [3.74, 6.664, 16.484], [9.578, 10.584, 15.897], [6.906, 1.788, 15.042], [1.532, 2.353, 13.149], [3.89, 10.063, 15.95], [6.415, 1.959, 13.234], [4.933, 4.145, 13.182], [10.586, 4.612, 16.613], [8.72, 5.791, 13.225], [9.393, 3.184, 16.468], [3.071, 8.582, 13.128], [8.393, 7.714, 14.376], [10.535, 1.682, 15.81], [10.444, 2.628, 18.224], [8.126, 1.404, 16.776], [5.329, 7.759, 16.459], [6.948, 8.883, 12.37], [6.252, 7.75, 14.318], [8.048, 10.659, 14.588], [1.666, 7.732, 11.754], [10.177, 0.885, 19.974], [5.78, 3.315, 15.542], [5.054, 9.694, 18.086]]}, "notes_on_the_results": {"known_limit": "Where our DFT code holds a lanthanide's 4f shell in the core, it uses pslibrary's PAW files with an added f projector. That projector was set by agreement with VASP, so a repeat in VASP isn't wholly independent. "}, "run_times": ["melt and quench of 2 cells with the learned potential PET-MAD, 64 runs (168 atoms): 2,017 to 6,355 s each on 4 vCPUs (AMD EPYC, Intel Xeon).", "r²SCAN relaxation in our DFT code, 128 runs (168 atoms): 111 to 1,017 s each on 16 vCPUs (AMD EPYC, Intel Xeon).", "HSE06 single point in our DFT code, 4 runs (168 atoms): 610 to 1,222 s each on 16 vCPUs (AMD EPYC, Intel Xeon)."]}